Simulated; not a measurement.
{"material": "amorphous SiO₂/largely crystalline HfO₂ with an oxide layer of 50% Sr and 50% V", "family": "dipole layers between amorphous silica and largely crystalline hafnia", "design": {"dopant": "V", "codopant": "Sr", "share": 50}, "added_cations_1e14_per_cm2": {"Sr": 3.63, "V": 3.63}, "method": "Learned potentials made this structure. NEP89 quenched the two films, and PET-MAD relaxed them, and then, with every mass set to 25 u, melted the middle of the stack at 5000 K, held it at 3200 K for 4.5 ps, cooled it to 1400 K in 9 ps and then to 100 K, and relaxed it. r²SCAN at 500 eV (PAW, Γ point, dipole correction) then relaxed it for up to 12 steps, towards 0.12 eV/Å. Atoms tagged 0 stayed where the potentials put them, and those tagged 2 moved as one body. The undoped stacks' and crystalline oxides' values were calculated beforehand in the DFT code, with the same PAW files. A threshold shift is the vacuum step of a blank, which is the same stack with a layer of HfO₂, less this stack's.", "check_against_measurements": "This method missed its check: for six elements, differences between mean shifts were 0.32 V off, where 0.25 was allowed and predicting no change gives 0.44. That supports a large change's direction, and not its size. The other quantities are unchecked. Measured with Sr alone, in other stacks: the most negative of five caps of unknown dose (Kirsch et al., Applied Physics Letters, 2008), whose shifts were 0.25 to 0.6 V in size (Sivasubramani et al., VLSI Symposium 2007). No measured shift was compared for V.", "limits": "There is no silicon channel, gate metal or fixed charge, and the layer was put at the interface by hand. The potentials have no explicit long-range electrostatics. PET-MAD's energies favour large dipoles more than r²SCAN's do, so it probably exaggerates differences between layers. The slab's free faces can set its gap. The melt's height is fixed by an assumed volume for each oxide, which the added thickness mostly repeats.", "note": "This is one small glass. Its step scatters from glass to glass by 0.6 to 1.2 V, depending on the layer, so only the mean of many is a prediction. A state's shares are as the DFT code divides it among the atoms, and another division would give other shares.", "zero_of_the_shifts": "The blank only adds HfO₂ to HfO₂, which should shift nothing, yet its vacuum step lies 0.26 ± 0.05 V from that of the stack with no layer, for an unknown cause. So the zero of these shifts is unsure by about that much, and those from the blank were mostly more negative than the measured ones.", "threshold_shift_of_all_cells_V": {"mean": -0.648, "standard_error": 0.08, "cells": 126, "mean_from_the_stack_with_no_layer": -0.387}, "r2SCAN": {"vacuum_step_hafnia_less_silica_eV": 0.068, "slab_gap_eV": 1.887, "highest_filled_state_shares": {"O": 0.95, "Si": 0.0, "Hf": 0.05, "Sr": 0.0, "V": 0.0}, "lowest_empty_state_shares": {"O": 0.24, "Si": 0.02, "Hf": 0.0, "Sr": 0.0, "V": 0.73}, "threshold_shift_V": -1.357, "largest_force_left_eV_per_angstrom": 0.106, "dopants": {"Sr": {"effective_coordination_number": 5.88, "oxygen_bond_angstrom": 2.539, "share_of_its_oxygens_on_Si": 0.28, "share_of_its_oxygens_on_Hf": 0.33}, "V": {"effective_coordination_number": 3.78, "oxygen_bond_angstrom": 1.712, "share_of_its_oxygens_on_Si": 0.25, "share_of_its_oxygens_on_Hf": 0.31}}, "Si_O_Si_bridges": 45, "oxygens_on_one_Si": 6, "O_O_bonds": 0}, "structure_from_the_learned_potentials": {"cell_angstrom": [10.5, 10.5, 30.0], "elements": "O O O Si O Si Si Si Si O O O Si O O Si O O Si O Si O O Si O Si O Si O Si O O O O O Si O O Si O Si O O O O O O Si O O O O O O O Si O Si Si Si Si O Si O O O O O Si O O O O Hf O Hf Hf O O O O O O O O O Hf Hf O O O Hf O Hf O O O O Hf O Hf O O O Hf O Hf Hf O O O O Hf Hf Hf O Hf Hf O Hf O O O Hf Hf Hf O O O Hf O Hf O O O O O O O O Hf O O O O O O Sr V O O O O O Sr V V O O V Sr O Sr O O O", "tags": "1010011110010111110000110000100011111101010100100001000111101011010101002212212212222111212111222221221121112122122111121111221212211121211112221111111111111111111111", "positions_angstrom": [[2.871, 5.325, 10.305], [8.64, 5.703, 7.746], [2.195, 9.791, 9.373], [5.654, 4.928, 6.936], [6.681, 10.021, 9.046], [6.016, 0.993, 9.334], [0.695, 4.122, 12.175], [2.443, 6.301, 11.528], [1.588, 4.796, 9.436], [6.353, 4.644, 8.383], [8.553, 8.902, 7.628], [3.79, 8.101, 17.028], [1.719, 0.686, 8.727], [9.37, 2.1, 11.06], [8.638, 6.104, 11.918], [9.279, 0.505, 11.342], [4.732, 0.878, 10.288], [0.335, 0.248, 12.02], [2.967, 1.622, 6.158], [2.766, 3.223, 5.847], [8.082, 9.222, 9.125], [2.188, 3.916, 8.216], [7.938, 7.839, 9.966], [1.591, 1.353, 11.634], [8.873, 7.211, 5.599], [7.969, 4.474, 8.593], [9.904, 9.843, 5.587], [2.728, 4.519, 6.801], [9.878, 4.209, 13.08], [0.227, 0.651, 6.128], [0.451, 7.987, 6.969], [4.494, 1.259, 5.665], [7.476, 3.628, 12.321], [9.158, 10.127, 9.991], [8.341, 4.298, 10.105], [2.776, 8.323, 9.592], [1.445, 1.604, 10.035], [6.11, 6.696, 11.448], [8.563, 2.838, 6.205], [4.327, 3.0, 12.03], [8.208, 5.837, 6.176], [6.987, 2.004, 10.152], [2.876, 1.287, 7.752], [5.566, 0.855, 12.841], [8.455, 3.114, 7.819], [5.592, 3.574, 6.071], [1.612, 5.423, 12.609], [9.53, 8.482, 6.415], [0.432, 0.506, 7.744], [6.58, 5.996, 6.128], [1.726, 0.815, 5.466], [1.865, 7.633, 10.789], [4.114, 5.325, 7.062], [0.811, 6.047, 8.755], [7.326, 1.817, 5.79], [7.657, 7.291, 11.467], [7.704, 8.416, 12.604], [4.429, 1.446, 11.824], [4.866, 7.736, 11.632], [1.43, 6.865, 7.503], [7.996, 2.953, 10.938], [1.761, 5.754, 6.352], [8.405, 4.868, 12.976], [0.571, 4.211, 10.548], [8.563, 4.352, 5.52], [3.747, 6.762, 12.396], [5.712, 1.647, 7.904], [4.284, 8.224, 10.198], [5.797, 2.002, 6.333], [5.183, 8.894, 12.655], [2.737, 7.598, 8.133], [9.898, 2.016, 5.824], [8.215, 3.057, 22.721], [9.689, 10.056, 24.105], [4.033, 10.224, 18.825], [9.691, 3.056, 24.105], [1.852, 8.306, 23.002], [6.77, 8.342, 20.86], [0.485, 4.804, 24.473], [2.965, 6.556, 22.718], [2.019, 5.207, 17.135], [5.686, 6.558, 22.524], [8.544, 1.307, 24.534], [3.292, 4.806, 24.532], [8.213, 6.559, 22.721], [10.496, 6.2, 15.732], [5.457, 3.089, 20.4], [2.777, 8.524, 18.811], [0.484, 8.307, 24.476], [9.378, 2.986, 18.855], [5.684, 10.056, 22.524], [5.448, 9.983, 20.351], [4.349, 4.855, 20.578], [0.404, 6.553, 20.411], [0.438, 3.055, 22.517], [5.733, 1.306, 24.48], [2.967, 3.056, 22.717], [8.544, 8.308, 24.534], [4.438, 3.055, 24.108], [4.343, 1.317, 20.768], [7.102, 1.307, 23.009], [3.291, 1.307, 24.531], [0.576, 7.972, 13.313], [1.564, 8.446, 20.828], [7.103, 4.807, 23.007], [4.554, 6.049, 15.388], [5.639, 6.524, 20.327], [0.181, 10.052, 20.395], [0.436, 10.055, 22.518], [6.876, 4.761, 20.88], [0.436, 6.557, 22.519], [8.545, 4.809, 24.533], [8.086, 8.479, 18.775], [7.1, 8.308, 23.011], [1.854, 4.804, 23.002], [9.56, 1.328, 20.811], [2.908, 4.674, 19.057], [2.939, 1.356, 19.345], [1.301, 7.953, 17.233], [4.436, 10.056, 24.108], [9.624, 8.184, 20.15], [6.915, 3.095, 18.955], [1.621, 4.709, 20.812], [8.251, 4.71, 19.308], [1.853, 1.306, 23.001], [9.689, 6.557, 24.105], [6.846, 10.17, 18.891], [5.733, 4.805, 24.478], [1.585, 1.284, 20.885], [4.436, 6.555, 24.108], [5.688, 3.055, 22.523], [8.121, 1.38, 19.38], [6.441, 7.534, 16.813], [4.123, 2.964, 18.814], [3.291, 8.306, 24.53], [4.364, 8.12, 20.11], [0.484, 1.307, 24.473], [6.821, 1.315, 20.902], [10.026, 5.868, 18.527], [9.348, 10.354, 18.809], [0.255, 3.045, 20.406], [2.964, 10.056, 22.718], [8.213, 10.057, 22.721], [5.732, 8.306, 24.483], [1.361, 2.69, 12.495], [6.83, 9.855, 14.673], [2.965, 0.676, 12.083], [5.284, 4.671, 13.367], [4.949, 6.829, 16.857], [8.099, 0.357, 12.383], [9.006, 8.339, 17.138], [9.619, 9.823, 14.553], [2.074, 6.596, 19.252], [1.53, 10.228, 18.814], [2.461, 7.395, 14.904], [6.647, 9.962, 13.103], [0.683, 6.294, 17.213], [1.638, 2.974, 18.911], [1.73, 9.85, 14.727], [0.482, 9.576, 13.645], [0.101, 10.053, 16.776], [4.718, 5.896, 18.354], [8.279, 7.59, 15.042], [7.565, 5.353, 14.212], [9.589, 4.823, 20.759], [7.325, 6.523, 19.074]]}, "structure_after_r2SCAN": {"cell_angstrom": [10.5, 10.5, 30.0], "elements": "O O O Si O Si Si Si Si O O O Si O O Si O O Si O Si O O Si O Si O Si O Si O O O O O Si O O Si O Si O O O O O O Si O O O O O O O Si O Si Si Si Si O Si O O O O O Si O O O O Hf O Hf Hf O O O O O O O O O Hf Hf O O O Hf O Hf O O O O Hf O Hf O O O Hf O Hf Hf O O O O Hf Hf Hf O Hf Hf O Hf O O O Hf Hf Hf O O O Hf O Hf O O O O O O O O Hf O O O O O O Sr V O O O O O Sr V V O O V Sr O Sr O O O", "tags": "1010011110010111110000110000100011111101010100100001000111101011010101002212212212222111212111222221221121112122122111121111221212211121211112221111111111111111111111", "positions_angstrom": [[2.858, 5.329, 10.311], [8.64, 5.703, 7.746], [2.195, 9.787, 9.364], [5.654, 4.928, 6.936], [6.681, 10.021, 9.046], [6.01, 0.988, 9.334], [0.688, 4.107, 12.164], [2.43, 6.303, 11.542], [1.587, 4.796, 9.438], [6.353, 4.644, 8.383], [8.553, 8.902, 7.628], [3.909, 8.078, 17.107], [1.719, 0.686, 8.727], [9.363, 2.085, 11.064], [8.635, 6.083, 11.899], [9.288, 0.492, 11.357], [4.725, 0.865, 10.283], [0.35, 0.241, 12.024], [2.967, 1.622, 6.158], [2.766, 3.223, 5.847], [8.082, 9.222, 9.125], [2.188, 3.916, 8.216], [7.938, 7.842, 9.968], [1.6, 1.342, 11.63], [8.873, 7.211, 5.599], [7.969, 4.474, 8.593], [9.904, 9.843, 5.587], [2.728, 4.519, 6.801], [9.87, 4.191, 13.067], [0.227, 0.651, 6.128], [0.451, 7.987, 6.969], [4.494, 1.259, 5.665], [7.474, 3.614, 12.32], [9.157, 10.126, 9.995], [8.339, 4.279, 10.1], [2.775, 8.318, 9.597], [1.447, 1.601, 10.034], [6.112, 6.688, 11.427], [8.563, 2.838, 6.205], [4.344, 2.977, 12.033], [8.208, 5.837, 6.176], [6.984, 1.99, 10.154], [2.876, 1.287, 7.752], [5.581, 0.82, 12.828], [8.455, 3.114, 7.819], [5.592, 3.574, 6.071], [1.599, 5.4, 12.596], [9.53, 8.482, 6.415], [0.432, 0.506, 7.744], [6.58, 5.996, 6.128], [1.726, 0.815, 5.466], [1.859, 7.626, 10.78], [4.114, 5.325, 7.062], [0.811, 6.047, 8.755], [7.326, 1.817, 5.79], [7.654, 7.28, 11.468], [7.713, 8.388, 12.619], [4.44, 1.425, 11.826], [4.863, 7.711, 11.645], [1.43, 6.865, 7.503], [7.991, 2.939, 10.938], [1.761, 5.754, 6.352], [8.4, 4.858, 12.968], [0.565, 4.194, 10.535], [8.563, 4.352, 5.52], [3.744, 6.743, 12.402], [5.712, 1.647, 7.904], [4.278, 8.223, 10.216], [5.797, 2.002, 6.333], [5.202, 8.859, 12.673], [2.737, 7.598, 8.133], [9.898, 2.016, 5.824], [8.34, 3.086, 22.81], [9.814, 10.085, 24.195], [4.154, 10.237, 18.925], [9.816, 3.086, 24.195], [1.977, 8.335, 23.092], [6.898, 8.369, 20.941], [0.61, 4.834, 24.563], [3.09, 6.585, 22.807], [2.126, 5.25, 17.211], [5.811, 6.587, 22.613], [8.669, 1.337, 24.624], [3.418, 4.836, 24.621], [8.338, 6.589, 22.811], [10.62, 6.259, 15.779], [5.58, 3.114, 20.488], [2.89, 8.552, 18.898], [0.609, 8.336, 24.566], [9.504, 3.029, 18.961], [5.81, 10.086, 22.614], [5.573, 10.008, 20.442], [4.465, 4.886, 20.67], [0.536, 6.577, 20.504], [0.564, 3.085, 22.607], [5.858, 1.335, 24.57], [3.092, 3.086, 22.807], [8.67, 8.338, 24.624], [4.564, 3.084, 24.197], [4.461, 1.345, 20.854], [7.227, 1.337, 23.099], [3.417, 1.336, 24.62], [0.789, 7.973, 13.289], [1.71, 8.49, 20.895], [7.229, 4.836, 23.097], [4.55, 6.0, 15.425], [5.763, 6.547, 20.422], [0.326, 10.095, 20.483], [0.561, 10.084, 22.608], [7.0, 4.791, 20.964], [0.562, 6.586, 22.608], [8.67, 4.838, 24.623], [8.228, 8.517, 18.925], [7.225, 8.337, 23.1], [1.979, 4.834, 23.092], [9.682, 1.359, 20.9], [3.028, 4.699, 19.156], [3.069, 1.382, 19.434], [1.404, 7.987, 17.314], [4.561, 10.085, 24.198], [9.768, 8.214, 20.263], [7.035, 3.122, 19.048], [1.743, 4.745, 20.902], [8.368, 4.745, 19.404], [1.978, 1.336, 23.091], [9.814, 6.586, 24.195], [6.965, 10.19, 18.985], [5.859, 4.835, 24.568], [1.709, 1.306, 20.965], [4.562, 6.584, 24.198], [5.813, 3.085, 22.613], [8.252, 1.412, 19.48], [6.518, 7.406, 16.765], [4.249, 2.993, 18.905], [3.416, 8.336, 24.619], [4.497, 8.127, 20.172], [0.609, 1.336, 24.563], [6.942, 1.34, 20.986], [10.142, 5.914, 18.599], [9.473, 10.369, 18.909], [0.378, 3.081, 20.5], [3.089, 10.086, 22.808], [8.338, 10.087, 22.811], [5.857, 8.336, 24.572], [1.354, 2.674, 12.492], [6.827, 9.824, 14.693], [2.97, 0.663, 12.085], [5.282, 4.594, 13.492], [5.016, 6.763, 16.902], [8.136, 0.321, 12.423], [9.049, 8.359, 17.227], [9.695, 9.69, 14.573], [2.195, 6.621, 19.334], [1.648, 10.258, 18.875], [2.558, 7.427, 14.999], [6.667, 9.929, 13.121], [0.787, 6.324, 17.283], [1.762, 3.014, 19.008], [1.791, 9.89, 14.76], [0.575, 9.558, 13.665], [0.17, 10.05, 16.84], [4.841, 5.863, 18.414], [8.348, 7.561, 15.127], [7.579, 5.345, 14.214], [9.715, 4.869, 20.843], [7.434, 6.561, 19.149]]}, "run_times": ["melt and quench of 2 cells with the learned potential PET-MAD, 64 runs (166 atoms): 2,007 to 5,670 s each on 4 vCPUs (AMD EPYC, Intel Xeon).", "r²SCAN relaxation, 128 runs (166 atoms): 115 to 1,144 s each on 16 vCPUs (AMD EPYC, Intel Xeon).", "HSE06 single point, 4 runs (166 atoms): 723 to 1,045 s each on 16 vCPUs (AMD EPYC, Intel Xeon)."]}